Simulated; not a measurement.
{"formula": "IrI3", "space_group": "C2/m", "property": "relaxed structure and formation energy", "method": {"name": "r²SCAN+rVV10", "program": "our DFT code", "known_error": "On layered crystals in our tests, it missed measured formation enthalpies by 0.08 eV per atom and volumes by 1.9% on average. Its competing phases and elements may have used any of our builds. Put on one zero, their energies agreed within 0.13 meV per atom in nine of ten, but about one magnetic run in fifty ended in another state."}, "notes": ["A learned potential took the relaxation's first steps, and DFT finished it. No distortion of lower symmetry was looked for, except any that an order of spins or orbitals brings, so the crystal may be unstable against one.", "The values with spin–orbit coupling rest on a further run, with no atom moved. All the others leave it out. In our tests on six compounds, our DFT code and VASP differed by 0.01 eV per atom on average in the coupling's effect on the formation energy.", "The hull is built from a list of measured and predicted phases of these elements, in the same method. Most of those were relaxed by a learned potential and then loosely by DFT, which in a few left the potential's cell as it was.", "In our tests the cohesive energies of 22 transition metals missed by 0.4 eV per atom on average, and a compound carries its elements' errors in proportion.", "A label such as I1 counts that element's sites, in the structure's order.", "The formation energy is relative to fcc Ir and solid I₂.", "The relaxed crystal is itself among the listed phases, one from the Materials Project.", "In our tests on compounds of Rh, Ir, Pd, Pt or Au with oxygen or a halogen, the gap in r²SCAN+rVV10 was typically 30 to 50% narrower than HSE06's, which may itself be too wide."], "values": {"formation_energy_eV_per_atom": -0.197, "energy_above_hull_meV_per_atom": 0, "cohesive_energy_eV_per_atom": 3.19, "band_gap_eV": 1.42, "gap_is_direct": false, "least_direct_gap_eV": 1.45, "density_g_per_cm3": 7.26, "volume_Å3_per_atom": 32.76, "magnetic_order": "none", "formation_energy_with_spin_orbit_eV_per_atom": -0.169, "band_gap_with_spin_orbit_eV": 1.35, "least_direct_gap_with_spin_orbit_eV": 1.37, "dimensions_of_bonding": 2, "is_polar": false, "nearest_neighbours_Å": {"Ir–I": 2.67}, "neighbours": {"Ir": "6 I at 2.67 Å [IrI₆ octahedron, angles 85 to 92°]", "I1": "2 Ir at 2.67 Å (95° apart)", "I2": "2 Ir at 2.67 Å (95° apart)"}, "shortest_distances_of_other_pairs_Å": {"Ir–Ir": 3.94}, "lowest_mixture_of_other_formulas": [{"formula": "IrI4", "space_group": "C2/m", "share_of_atoms": 0.938, "formation_energy_eV_per_atom": -0.104, "structure_is_from": "Alexandria"}, {"formula": "Ir", "share_of_atoms": 0.062}], "energy_above_that_mixture_meV_per_atom": -99}, "measured": ["Measured: band gap 1.49 eV (powder, 295 K, diffuse reflectance).", "Measured: density 7.4 g/cm³ (monoclinic)."], "structure": {"cell": {"a": 6.824, "b": 11.822, "c": 6.833, "beta": 108.02}, "sites": [["Ir", "4g", 0, 0.1666, 0], ["I", "4i", 0.2184, 0, 0.232], ["I", "8j", 0.247, 0.3238, 0.2296]], "relaxed_in": "r²SCAN+rVV10", "before_relaxation": {"source": "a calculated one from the Materials Project", "space_group": "C2/m", "cell": {"a": 6.886, "b": 11.946, "c": 7.111, "beta": 107.07}, "sites": [["Ir", "4g", 0, 0.1666, 0], ["I", "4i", 0.2106, 0, 0.2216], ["I", "8j", 0.2442, 0.3218, 0.2199]]}}, "notes_on_the_results": {"notes": ["Through its 6 I, Ir shares edges with 3 Ir.", "The strongest bonds, judged by their lengths, form layers, and the shortest contact between those is I–I at 4.07 Å.", "Another structure of this formula, one built by analogy in space group Fddd, lies 2 meV per atom below the crystal, which counts as a tie, and has nearly the same volume.", "No moments survive from a start with parallel spins.", "The band gap is indirect, from the zone-boundary point k = (0, 1, 0) to Γ. The least direct gap lies at the zone-boundary point k = (0, 1, 0). Here k is in the reciprocal axes of the conventional cell."]}, "run_times": {"relaxation_and_ground_state": ["Our DFT code, r²SCAN+rVV10 single point, 2 runs (8 atoms): 6 s (3×3×3 k-mesh) and 14 s (32 k-points, spin-polarised) on 4 vCPUs (Intel Xeon 6975P-C).", "Our DFT code, r²SCAN+rVV10 relaxation (8 atoms, 32 k-points, 7 steps): 28 s on 4 vCPUs (Intel Xeon Platinum 8488C).", "Our DFT code, r²SCAN+rVV10 relaxation (8 atoms, 160 k-points, 4 steps): 9 s on 16 vCPUs (AMD EPYC).", "Our DFT code, r²SCAN+rVV10 single point with band energies, 4 runs (8 atoms, 36 k-points): from 10 s (bands at 15 k-points) to 35 s (bands at 92 k-points) on 4 vCPUs, summing to 70 s.", "Our DFT code, r²SCAN+rVV10+SOC single point with band energies (8 atoms, 3×3×3 k-mesh, bands at 10 k-points): 13 s on 4 vCPUs (AMD EPYC 9R45).", "Together these used 11 vCPU-minutes."]}}